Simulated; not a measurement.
{"formula": "Cu2MnGeTe2S2", "space_group": "C2", "property": "relaxed structure and formation energy", "method": {"name": "r²SCAN", "program": "dft", "known_error": "On compounds other than oxides and halides in our tests, it missed measured formation enthalpies by 0.06 eV per atom and volumes by 1.6% on average. Its competing phases and elements may have used one too. Put on one zero, their energies agreed within 0.13 meV per atom in nine of ten, but about one magnetic run in fifty ended in another state."}, "notes": ["A learned potential took the relaxation's first steps, and DFT finished it. No distortion of lower symmetry was looked for, except any that an order of spins or orbitals brings, so the crystal may be unstable against one.", "The values with spin–orbit coupling rest on a further run, with no atom moved and the spins started along c. All the others leave it out.", "The hull is built from a list of measured and predicted phases of these elements, in the same method. Most of those were relaxed by a learned potential and then loosely by DFT, which in a few left the potential's cell as it was.", "In our tests the cohesive energies of 22 transition metals missed by 0.4 eV per atom on average, and a compound carries its elements' errors in proportion.", "Our list of phases has no other structure of this formula, so none was compared.", "Its gap is called direct or indirect in the zone of the magnetic cell, which is twice as large as the crystal's primitive cell and folds its bands.", "r²SCAN can choose the wrong magnetic order, or give one to a crystal that really has none."], "caution": "Some of these results are doubtful; see the notes after them.", "values": {"formation_energy_eV_per_atom": -0.382, "energy_above_hull_meV_per_atom": 69, "cohesive_energy_eV_per_atom": 3.55, "band_gap_eV": 0.61, "gap_is_direct": true, "least_direct_gap_eV": 0.61, "density_g_per_cm3": 5.16, "volume_Å3_per_atom": 23.08, "magnetic_order": "antiferromagnetic", "kind_of_order_is_decided_in_this_method": true, "net_moment_μB_per_formula_unit": 0.0, "formation_energy_with_spin_orbit_eV_per_atom": -0.378, "band_gap_with_spin_orbit_eV": 0.56, "dimensions_of_bonding": 3, "is_polar": true, "nearest_neighbours_Å": {"Cu–S": 2.29, "Ge–S": 2.3, "Mn–S": 2.43, "Cu–Te": 2.58}, "neighbours": {"Cu": "2 S at 2.29 Å (120° apart) and 2 Te at 2.58 and 2.60 Å [CuS₂Te₂ tetrahedron, angles 96 to 120°]", "Mn": "2 S at 2.43 Å (120° apart) and 2 Te at 2.74 Å [MnS₂Te₂ tetrahedron, angles 100 to 120°]", "Ge": "2 S at 2.30 Å (116° apart) and 2 Te at 2.60 Å [GeS₂Te₂ tetrahedron, angles 106 to 116°]", "Te": "2 Cu at 2.58 and 2.60 Å, 1 Ge at 2.60 Å and 1 Mn at 2.74 Å", "S": "2 Cu at 2.29 Å, 1 Ge at 2.30 Å and 1 Mn at 2.43 Å"}, "shortest_distances_of_other_pairs_Å": {"Cu–Cu": 3.66, "Cu–Ge": 3.76, "Mn–Ge": 3.77, "Cu–Mn": 3.84}, "lowest_mixture_of_other_formulas": [{"formula": "Cu5Ge2Te7", "space_group": "C2", "share_of_atoms": 0.45, "formation_energy_eV_per_atom": -0.136, "structure_is_by_analogy": true}, {"formula": "MnS", "space_group": "F-43m", "share_of_atoms": 0.25, "formation_energy_eV_per_atom": -1.12, "structure_is_from": "the Materials Project"}, {"formula": "Cu5Ge2S7", "space_group": "C2", "share_of_atoms": 0.25, "formation_energy_eV_per_atom": -0.427, "structure_is_by_analogy": true}, {"formula": "GeTe", "space_group": "R-3m", "share_of_atoms": 0.05, "formation_energy_eV_per_atom": -0.066, "structure_is_from": "Alexandria"}], "energy_above_that_mixture_meV_per_atom": 69}, "structure": {"cell": {"a": 12.451, "b": 5.735, "c": 5.756, "beta": 116.05}, "sites": [["Cu", "4c", 0.2496, 0, 0.3016], ["Mn", "2a", 0, 0.5437, 0], ["Ge", "2b", 0, 0.9681, 0.5], ["Te", "4c", 0.1365, 0.237, 0.8784], ["S", "4c", 0.1272, 0.7549, 0.3899]], "relaxed_in": "r²SCAN", "before_relaxation": {"source": "a calculated one from the Open Quantum Materials Database", "space_group": "C2", "cell": {"a": 12.551, "b": 5.742, "c": 5.771, "beta": 116.09}, "sites": [["Cu", "4c", 0.2495, 0, 0.3], ["Mn", "2a", 0, 0.5482, 0], ["Ge", "2b", 0, 0.9691, 0.5], ["Te", "4c", 0.1356, 0.2447, 0.8832], ["S", "4c", 0.1273, 0.7521, 0.3857]]}}, "notes_on_the_results": {"notes": ["Through its 2 Te and 2 S, Cu shares corners with 4 Cu (Cu–S/Te–Cu 106 to 121°), 4 Mn and 4 Ge. Through its 2 Te and 2 S, Mn shares corners with 8 Cu and 4 Ge. Through its 2 Te and 2 S, Ge shares corners with 8 Cu and 4 Mn.", "The formation energy is relative to fcc Cu, antiferromagnetic δ-Mn (lower in r²SCAN than its usual form), diamond Ge, trigonal Te and orthorhombic S₈.", "The MnS in the mixture lies 45 meV per atom below its usual form, which is in space group Fm-3m (COD 9008675).", "Without a U, the gap in r²SCAN of a compound with moments on an open d shell can be several times too narrow."]}, "run_times": {"relaxation_and_ground_state": ["The learned potential PET-OMat, first guess at the structure, which DFT may not use (8 atoms): 9 s on 4 vCPUs (AMD EPYC).", "r²SCAN single point, 5 runs (8 atoms, spin-polarised): from 18 s (48 k-points) to 29 s (120 k-points, light settings) on 4 vCPUs (AMD EPYC), summing to 2.1 min.", "r²SCAN single point, 8 runs (spin-polarised): from 16 s (16 atoms, 48 k-points, light settings) to 39 s (16 atoms, 128 k-points) on 16 vCPUs (AMD EPYC), summing to 3.1 min.", "r²SCAN relaxation (8 atoms, 240 k-points, spin-polarised, 6 steps): 39 s on 16 vCPUs (AMD EPYC).", "r²SCAN single point with band energies, 3 runs (16 atoms, spin-polarised): from 18 s (40 k-points, bands at 10 k-points) to 2.0 min (128 k-points, bands at 226 k-points) on 16 vCPUs (AMD EPYC), summing to 3.0 min.", "r²SCAN+SOC single point with band energies (16 atoms, 40 k-points, bands at 10 k-points): 4.2 min on 16 vCPUs (AMD EPYC).", "Together these used 3.1 vCPU-hours."]}}